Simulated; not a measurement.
{"material": "Pd(111) on Na₂O(111) (antifluorite structure)", "family": "metal films on oxides and halides", "design": {"metal": "Pd(111)", "substrate": "Na2O(111)"}, "interface": "Pd(111) on Na₂O(111) (antifluorite structure)", "metal_structure": "fcc", "model": "A clean film on a clean face, at 0 K. It is strained to a common cell with at least six of its atoms to a layer, and never to a smaller one or a multiple of that, even where the two lattices match, so it usually meets the face at many different sites. The work of adhesion is the work to part them, or twice the metal's surface energy if that is less. The contact angle follows from it by the Young–Dupré equation.", "method": "r²SCAN+rVV10 with PAW at 450 eV, in the DFT code. The learned potential PET-MAD searched for the face's reconstruction and the film's placing, and DFT relaxed the lowest that it found, with the ceramic's lower half held and the film's outer layers rigid. There is no dipole correction. Each material's crystal and surface energy, and an insulator's band edges, were calculated once beforehand, and aren't among this design's timed runs.", "check_against_measurements": {"summary": "The work of adhesion was compared with published wetting, mostly read at second hand (Harding 1970, Ogino 1973, Li 1992, Gladkikh 2015, and others). Nearly all is of liquid drops, whose works were divided by 0.78, the median ratio of the liquids' measured tensions to the calculated surface energies. On 46 pairs, changes were 0.73 J/m² off, against 0.84 for predicting none, but changes of substrate alone were no better than predicting none, and Fe, Co and Ni on silica came out about 1 J/m² too low. So the least change is supported only for a change of metal. A single contact angle, fitted to all pairs, does better, at 0.60. Pairs that reacted in the laboratory were left out, though some are allowed here, such as Ti on MgO. The angle was not scored, and the height and the barrier are unchecked. Three pairs that were found later, on Y₂O₃ and BaTiO₃, were missed by 0.4 to 0.6 J/m², and leave those figures nearly as they are. Only 16 of the listed crystals were compared, so the rest are unchecked, as are films of Sb, Bi and compounds.", "properties": {"work of adhesion": {"bar": "missed, with an error in a change of 0.73 J/m² where at most 0.45 was allowed, and 73% of signs right where 80% were needed", "least_change_taken_as_resolved": "0.8 J/m²"}}, "failed": {"a work of adhesion's change between two substrates": "an error in a change of 0.68 J/m², against a bar of 0.45 and 0.60 for predicting no change"}}, "known_limit": "The work to part is the strained film's, while the metal's surface energy is the unstrained one. The contact angle, the cap on the work of adhesion and any interface energy therefore mix the two, and may be biased where the strain changes the film's area by over 5%, as it does in this cell. The size of that bias wasn't calculated.", "work_of_adhesion_J_per_m2": 0.76, "work_to_part_J_per_m2": 0.76, "work_to_part_before_sides_relax_J_per_m2": 0.82, "work_to_part_by_PET_MAD_J_per_m2": 0.57, "given_back_as_sides_relax_J_per_m2": {"film": 0.01, "ceramic": 0.05}, "contact_angle_degrees": 127, "metal_surface_energy_J_per_m2": 1.89, "ceramic_surface_energy_mean_of_both_faces_J_per_m2": 0.49, "first_layer_above_highest_ceramic_atom_angstrom": 2.6, "first_layer_to_nearest_ceramic_atom": {"Pd–Na": {"least_angstrom": 2.79, "mean_angstrom": 2.99, "film_atoms": 13, "film_atoms_near_the_least": 10, "near_means_within_angstrom": 0.35}, "Pd–O": {"least_angstrom": 3.44, "mean_angstrom": 3.86, "film_atoms": 13, "film_atoms_near_the_least": 6, "near_means_within_angstrom": 0.35}}, "in_the_top_angstrom_of_a_cell_of_the_bare_face": "1 Na and 1 O", "area_angstrom2": 91.0, "film_principal_strains": [0.0329, 0.0329], "angle_as_laid_between_film_shortest_in_plane_bond_and_face_shortest_repeat_degrees": 5.2, "k_mesh": [3, 3, 1], "electron_barrier_with_HSE06_edges_eV": 2.54, "ceramic_HSE06_gap_on_its_mesh_eV": 3.55, "barrier_range_over_the_middle_atoms_eV": 0.13, "barrier_definition": "The bulk's HSE06 conduction edge, lined up on the electrostatic potential at the slab's middle atoms, less the slab's r²SCAN+rVV10 Fermi level. The range is the span of those atoms' line-ups. That span is between single sites of a thin, relaxed slab, and isn't the mean's error. In 173 test designs the innermost atoms alone moved the mean by at most about 0.25 eV.", "bulk_HSE06_and_r2SCAN_edges_seconds_on_16_CPUs": 11, "crystals": ["Na₂O is indexed in Fm-3m, with a = 5.478 Å, as DFT relaxed it. It started from the Crystallography Open Database's entry 1010876, which PET-MAD relaxed first."], "structure_relaxed_by_PET_MAD": {"cell_angstrom": [[-9.684, 3.354, 0.0], [-7.747, -6.709, 0.0], [0.0, 0.0, 28.464]], "elements": ["Na", "Na", "Na", "Na", "Na", "Na", "Na", "O", "O", "O", "O", "O", "O", "O", "Na", "Na", "Na", "Na", "Na", "Na", "Na", "Na", "Na", "Na", "Na", "Na", "Na", "Na", "O", "O", "O", "O", "O", "O", "O", "Na", "Na", "Na", "Na", "Na", "Na", "Na", "Na", "Na", "Na", "Na", "Na", "Na", "Na", "O", "O", "O", "O", "O", "O", "O", "Na", "Na", "Na", "Na", "Na", "Na", "Na", "Pd", "Pd", "Pd", "Pd", "Pd", "Pd", "Pd", "Pd", "Pd", "Pd", "Pd", "Pd", "Pd", "Pd", "Pd", "Pd", "Pd", "Pd", "Pd", "Pd", "Pd", "Pd", "Pd", "Pd", "Pd", "Pd", "Pd", "Pd", "Pd", "Pd", "Pd", "Pd", "Pd", "Pd", "Pd", "Pd", "Pd", "Pd", "Pd", "Pd", "Pd", "Pd", "Pd", "Pd", "Pd", "Pd", "Pd", "Pd", "Pd", "Pd", "Pd", "Pd"], "positions_angstrom": [[-9.685, -1.12, 5.5], [-7.748, 2.235, 5.5], [-5.812, -1.12, 5.5], [-11.622, -4.474, 5.5], [-1.938, -1.12, 5.5], [-7.748, -4.474, 5.5], [-13.558, -1.12, 5.5], [-11.622, -2.238, 6.307], [-9.685, 1.116, 6.307], [-7.748, -2.238, 6.307], [-5.812, 1.116, 6.307], [-3.875, -2.238, 6.307], [-9.685, -5.592, 6.307], [-15.495, -2.238, 6.307], [-13.558, -3.356, 7.095], [-11.622, -0.002, 7.095], [-9.685, -3.356, 7.095], [-7.748, -0.002, 7.095], [-5.812, -3.356, 7.095], [-3.875, -0.002, 7.095], [-9.685, 3.353, 7.095], [-11.62, -2.237, 8.681], [-9.684, 1.118, 8.681], [-7.747, -2.237, 8.681], [-5.81, 1.118, 8.681], [-3.874, -2.237, 8.681], [-9.684, -5.591, 8.681], [-15.494, -2.237, 8.681], [-13.557, -3.354, 9.472], [-11.62, -0.0, 9.472], [-9.684, -3.354, 9.472], [-7.747, -0.0, 9.472], [-5.81, -3.354, 9.472], [-3.873, -0.0, 9.472], [0.0, 0.0, 9.472], [-9.687, -1.12, 10.297], [-7.751, 2.236, 10.293], [-5.811, -1.123, 10.294], [-11.618, -4.472, 10.294], [-1.935, -1.125, 10.295], [-7.746, -4.474, 10.294], [-13.554, -1.12, 10.296], [-13.562, -3.36, 11.927], [-11.624, -0.003, 11.949], [-9.675, -3.357, 11.936], [-7.745, 0.002, 11.928], [-5.806, -3.361, 11.929], [-3.872, 0.002, 11.924], [-0.005, 0.005, 11.93], [-9.678, -1.121, 12.625], [-7.751, 2.24, 12.622], [-5.809, -1.12, 12.624], [-11.619, -4.477, 12.624], [-1.938, -1.115, 12.626], [-7.744, -4.473, 12.624], [-13.562, -1.125, 12.627], [-11.62, -2.268, 13.602], [-9.674, 1.132, 13.602], [-7.725, -2.238, 13.601], [-5.804, 1.111, 13.616], [-3.887, -2.223, 13.609], [-9.687, -5.592, 13.616], [-15.501, -2.245, 13.604], [-18.452, 1.36, 16.379], [-21.258, 1.64, 16.437], [-14.377, -1.453, 16.351], [-22.894, -0.688, 16.35], [-17.238, -1.214, 16.303], [-16.028, -3.823, 16.324], [-16.792, 3.664, 16.357], [-20.085, -0.946, 16.348], [-18.855, -3.562, 16.346], [-9.93, 0.563, 16.429], [-21.687, -3.28, 16.341], [-12.728, 0.852, 16.403], [-15.58, 1.116, 16.332], [-18.257, 2.985, 18.576], [-11.422, -0.096, 18.599], [-14.259, 0.16, 18.555], [-13.078, -2.431, 18.569], [-17.072, 0.405, 18.535], [-15.895, -2.166, 18.523], [-24.382, -1.395, 18.546], [-19.907, 0.658, 18.575], [-18.716, -1.905, 18.531], [-17.519, -4.473, 18.558], [-21.555, -1.651, 18.549], [-12.609, 2.496, 18.56], [-15.435, 2.735, 18.546], [-8.438, 1.274, 20.718], [-11.268, 1.532, 20.718], [-14.099, 1.79, 20.718], [-12.907, -0.791, 20.718], [-16.93, 2.048, 20.718], [-15.738, -0.533, 20.718], [-14.546, -3.113, 20.718], [-19.76, 2.306, 20.718], [-18.568, -0.275, 20.718], [-17.377, -2.855, 20.718], [-21.399, -0.017, 20.718], [-20.207, -2.597, 20.718], [-23.038, -2.339, 20.718], [-18.419, 1.36, 22.964], [-21.25, 1.618, 22.964], [-14.397, -1.479, 22.964], [-22.889, -0.705, 22.964], [-17.228, -1.221, 22.964], [-16.036, -3.801, 22.964], [-16.781, 3.682, 22.964], [-20.058, -0.963, 22.964], [-18.866, -3.543, 22.964], [-9.928, 0.586, 22.964], [-21.697, -3.285, 22.964], [-12.758, 0.844, 22.964], [-15.589, 1.102, 22.964]]}, "structure_relaxed_by_DFT": {"cell_angstrom": [[-9.684, 3.354, 0.0], [-7.747, -6.709, 0.0], [0.0, 0.0, 28.464]], "elements": ["Na", "Na", "Na", "Na", "Na", "Na", "Na", "O", "O", "O", "O", "O", "O", "O", "Na", "Na", "Na", "Na", "Na", "Na", "Na", "Na", "Na", "Na", "Na", "Na", "Na", "Na", "O", "O", "O", "O", "O", "O", "O", "Na", "Na", "Na", "Na", "Na", "Na", "Na", "Na", "Na", "Na", "Na", "Na", "Na", "Na", "O", "O", "O", "O", "O", "O", "O", "Na", "Na", "Na", "Na", "Na", "Na", "Na", "Pd", "Pd", "Pd", "Pd", "Pd", "Pd", "Pd", "Pd", "Pd", "Pd", "Pd", "Pd", "Pd", "Pd", "Pd", "Pd", "Pd", "Pd", "Pd", "Pd", "Pd", "Pd", "Pd", "Pd", "Pd", "Pd", "Pd", "Pd", "Pd", "Pd", "Pd", "Pd", "Pd", "Pd", "Pd", "Pd", "Pd", "Pd", "Pd", "Pd", "Pd", "Pd", "Pd", "Pd", "Pd", "Pd", "Pd", "Pd", "Pd", "Pd", "Pd", "Pd"], "positions_angstrom": [[-9.685, -1.12, 5.5], [-7.748, 2.235, 5.5], [-5.812, -1.12, 5.5], [-11.622, -4.474, 5.5], [-1.938, -1.12, 5.5], [-7.748, -4.474, 5.5], [-13.558, -1.12, 5.5], [-11.622, -2.238, 6.307], [-9.685, 1.116, 6.307], [-7.748, -2.238, 6.307], [-5.812, 1.116, 6.307], [-3.875, -2.238, 6.307], [-9.685, -5.592, 6.307], [-15.495, -2.238, 6.307], [-13.558, -3.356, 7.095], [-11.622, -0.002, 7.095], [-9.685, -3.356, 7.095], [-7.748, -0.002, 7.095], [-5.812, -3.356, 7.095], [-3.875, -0.002, 7.095], [-9.685, 3.353, 7.095], [-11.62, -2.237, 8.681], [-9.684, 1.118, 8.681], [-7.747, -2.237, 8.681], [-5.81, 1.118, 8.681], [-3.874, -2.237, 8.681], [-9.684, -5.591, 8.681], [-15.494, -2.237, 8.681], [-13.557, -3.354, 9.472], [-11.62, 0.0, 9.472], [-9.684, -3.354, 9.472], [-7.747, 0.0, 9.472], [-5.81, -3.354, 9.472], [-3.873, 0.0, 9.472], [0.0, 0.0, 9.472], [-9.685, -1.115, 10.27], [-7.749, 2.235, 10.271], [-5.81, -1.118, 10.27], [-11.62, -4.47, 10.27], [-1.939, -1.119, 10.27], [-7.748, -4.47, 10.273], [-13.554, -1.119, 10.271], [-13.566, -3.36, 11.912], [-11.622, 0.002, 11.929], [-9.677, -3.35, 11.916], [-7.745, -0.002, 11.916], [-5.808, -3.363, 11.908], [-3.875, 0.004, 11.908], [-0.006, 0.008, 11.907], [-9.679, -1.119, 12.614], [-7.754, 2.241, 12.634], [-5.809, -1.123, 12.623], [-11.62, -4.472, 12.621], [-1.938, -1.107, 12.623], [-7.744, -4.473, 12.659], [-13.566, -1.124, 12.625], [-11.626, -2.265, 13.564], [-9.675, 1.153, 13.568], [-7.717, -2.236, 13.589], [-5.803, 1.116, 13.609], [-3.911, -2.226, 13.583], [-9.692, -5.586, 13.59], [-15.505, -2.244, 13.593], [-18.446, 1.361, 16.235], [-21.255, 1.632, 16.297], [-14.373, -1.457, 16.176], [-22.892, -0.693, 16.207], [-17.237, -1.217, 16.091], [-16.032, -3.825, 16.16], [-16.788, 3.664, 16.213], [-20.08, -0.948, 16.199], [-18.857, -3.564, 16.188], [-9.926, 0.564, 16.288], [-21.689, -3.284, 16.195], [-12.734, 0.848, 16.271], [-15.58, 1.108, 16.177], [-18.253, 2.98, 18.421], [-11.418, -0.095, 18.445], [-14.259, 0.155, 18.397], [-13.085, -2.426, 18.41], [-17.07, 0.392, 18.369], [-15.898, -2.161, 18.348], [-24.387, -1.392, 18.387], [-19.907, 0.657, 18.42], [-18.702, -1.9, 18.362], [-17.514, -4.47, 18.399], [-21.553, -1.648, 18.393], [-12.6, 2.502, 18.404], [-15.432, 2.73, 18.389], [-8.439, 1.275, 20.542], [-11.269, 1.533, 20.542], [-14.1, 1.791, 20.542], [-12.908, -0.789, 20.542], [-16.93, 2.049, 20.542], [-15.738, -0.531, 20.542], [-14.547, -3.112, 20.542], [-19.761, 2.307, 20.542], [-18.569, -0.273, 20.542], [-17.377, -2.854, 20.542], [-21.4, -0.015, 20.542], [-20.208, -2.596, 20.542], [-23.038, -2.337, 20.542], [-18.42, 1.361, 22.789], [-21.251, 1.619, 22.789], [-14.398, -1.477, 22.789], [-22.889, -0.703, 22.789], [-17.228, -1.219, 22.789], [-16.036, -3.8, 22.789], [-16.781, 3.683, 22.789], [-20.059, -0.961, 22.789], [-18.867, -3.542, 22.789], [-9.928, 0.587, 22.789], [-21.698, -3.284, 22.789], [-12.759, 0.845, 22.789], [-15.59, 1.103, 22.789]]}, "run_times": ["search of a film's placings with PET-MAD (115 atoms): 67 s on 16 vCPUs (AMD EPYC).", "r²SCAN+rVV10 relaxation of a slab, 5 runs (52 to 115 atoms): 33 to 509 s each on 16 vCPUs (AMD EPYC, Intel Xeon).", "r²SCAN+rVV10 levels of a slab (115 atoms): 197 s on 16 vCPUs (AMD EPYC)."]}